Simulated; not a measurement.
{"material": "amorphous SiO₂/largely crystalline HfO₂ with an oxide layer of 50% B and 50% Ce", "family": "dipole layers between amorphous silica and largely crystalline hafnia", "design": {"dopant": "B", "codopant": "Ce", "share": 50}, "added_cations_1e14_per_cm2": {"B": 3.63, "Ce": 3.63}, "method": "Learned potentials made this structure. NEP89 quenched the two films, and PET-MAD relaxed them, and then, with every mass set to 25 u, melted the middle of the stack at 5000 K, held it at 3200 K for 4.5 ps, cooled it to 1400 K in 9 ps and then to 100 K, and relaxed it. r²SCAN at 500 eV (PAW, Γ point, dipole correction) then relaxed it for up to 12 steps, towards 0.12 eV/Å. Atoms tagged 0 stayed where the potentials put them, and those tagged 2 moved as one body. The undoped stacks' and crystalline oxides' values were calculated beforehand in the DFT code, with the same PAW files. A threshold shift is the vacuum step of a blank, which is the same stack with a layer of HfO₂, less this stack's.", "check_against_measurements": "This method missed its check: for six elements, differences between mean shifts were 0.32 V off, where 0.25 was allowed and predicting no change gives 0.44. That supports a large change's direction, and not its size. The other quantities are unchecked. No measured shift was compared for B. No measured shift was compared for Ce.", "limits": "There is no silicon channel, gate metal or fixed charge, and the layer was put at the interface by hand. The potentials have no explicit long-range electrostatics. PET-MAD's energies favour large dipoles more than r²SCAN's do, so it probably exaggerates differences between layers. The slab's free faces can set its gap. The melt's height is fixed by an assumed volume for each oxide, which the added thickness mostly repeats.", "note": "This is one small glass. Its step scatters from glass to glass by 0.6 to 1.2 V, depending on the layer, so only the mean of many is a prediction. A state's shares are as the DFT code divides it among the atoms, and another division would give other shares.", "zero_of_the_shifts": "The blank only adds HfO₂ to HfO₂, which should shift nothing, yet its vacuum step lies 0.26 ± 0.05 V from that of the stack with no layer, for an unknown cause. So the zero of these shifts is unsure by about that much, and those from the blank were mostly more negative than the measured ones.", "threshold_shift_of_all_cells_V": {"mean": -0.518, "standard_error": 0.064, "cells": 124, "mean_from_the_stack_with_no_layer": -0.257}, "r2SCAN": {"vacuum_step_hafnia_less_silica_eV": -1.07, "slab_gap_eV": 1.596, "highest_filled_state_shares": {"O": 0.94, "Si": 0.0, "Hf": 0.05, "Ce": 0.0, "B": 0.0}, "lowest_empty_state_shares": {"O": 0.03, "Si": 0.0, "Hf": 0.0, "Ce": 0.96, "B": 0.0}, "threshold_shift_V": -0.312, "largest_force_left_eV_per_angstrom": 0.116, "dopants": {"B": {"effective_coordination_number": 3.2, "oxygen_bond_angstrom": 1.396, "share_of_its_oxygens_on_Si": 0.15, "share_of_its_oxygens_on_Hf": 0.69}, "Ce": {"effective_coordination_number": 4.54, "oxygen_bond_angstrom": 2.212, "share_of_its_oxygens_on_Si": 0.39, "share_of_its_oxygens_on_Hf": 0.61}}, "Si_O_Si_bridges": 42, "oxygens_on_one_Si": 12, "O_O_bonds": 0}, "structure_from_the_learned_potentials": {"cell_angstrom": [10.5, 10.5, 29.0], "elements": "O O O O O O O O Si O Si O O O Si O Si O O Si O Si O O Si Si Si O O O Si O O O Si O Si O O O Si O O O O O O O O Si Si Si Si O Si O O O O Si O O Si O Si O Si O O O Si Si Hf O O Hf Hf O O O O Hf O O O O O Hf O Hf O O O O Hf O O Hf O Hf O Hf O O O O O O Hf O O O O Hf Hf Hf O Hf O O Hf O O O Hf O Hf O O O Hf Hf O O Hf O Hf O O O Hf O Hf O O O O O O Ce B O O O B Ce O O Ce O O B O O Ce B", "tags": "0010101011011011001010000001111001010101011010001010001011110011101010112121222212122121111211212112121222112222121121221121221221221121111212111111111111111111111111", "positions_angstrom": [[5.346, 7.885, 5.471], [6.791, 5.822, 5.872], [10.133, 7.534, 11.07], [0.037, 2.566, 6.687], [6.084, 4.634, 12.251], [3.437, 4.273, 8.106], [8.235, 3.196, 11.61], [1.665, 0.792, 5.719], [1.841, 9.904, 12.308], [5.735, 9.387, 12.684], [1.586, 2.216, 6.481], [7.225, 4.858, 9.849], [0.286, 9.988, 11.764], [2.336, 8.826, 7.218], [7.522, 10.024, 9.285], [1.749, 3.725, 9.829], [7.77, 0.373, 6.32], [4.191, 5.452, 5.848], [0.227, 3.99, 16.261], [1.474, 7.513, 7.694], [4.713, 2.017, 12.692], [8.383, 5.905, 6.141], [7.542, 0.557, 7.916], [5.347, 9.317, 7.668], [9.937, 8.491, 5.931], [5.214, 8.133, 8.782], [2.143, 9.734, 5.856], [0.646, 5.155, 11.938], [2.364, 8.482, 11.673], [4.159, 8.035, 9.95], [9.601, 9.074, 11.125], [5.153, 6.782, 7.867], [8.458, 3.424, 8.007], [2.618, 3.428, 12.201], [2.932, 2.97, 8.921], [2.587, 0.723, 11.686], [5.375, 6.476, 6.27], [2.855, 7.702, 16.707], [8.534, 5.994, 7.766], [2.936, 5.9, 11.039], [9.028, 3.075, 6.509], [9.087, 9.646, 9.672], [9.809, 5.161, 9.789], [8.937, 9.77, 6.021], [8.52, 5.719, 12.011], [9.098, 7.178, 5.395], [3.725, 9.862, 5.416], [1.899, 6.135, 6.914], [8.324, 9.168, 12.104], [8.52, 4.809, 8.877], [1.499, 6.758, 16.569], [2.922, 4.879, 6.675], [5.168, 9.394, 6.039], [10.449, 7.977, 7.386], [5.878, 8.26, 13.88], [0.84, 8.941, 5.152], [6.723, 8.555, 9.364], [7.407, 0.83, 13.198], [4.482, 8.07, 14.709], [1.989, 4.569, 11.196], [6.382, 10.398, 5.606], [2.355, 1.893, 7.868], [2.764, 7.443, 10.52], [3.882, 2.338, 10.076], [7.032, 10.174, 12.13], [8.192, 1.866, 5.812], [3.492, 2.068, 11.671], [2.261, 3.598, 5.884], [1.722, 7.35, 9.275], [8.988, 4.465, 5.657], [9.902, 5.946, 11.212], [7.468, 4.602, 11.435], [3.871, 2.398, 23.422], [4.77, 0.724, 15.424], [2.582, 4.151, 23.792], [8.674, 2.318, 13.284], [1.206, 4.15, 22.323], [0.083, 9.4, 22.026], [7.863, 5.893, 21.832], [7.858, 9.395, 21.831], [6.677, 2.51, 18.231], [3.868, 9.398, 23.423], [3.954, 7.596, 19.847], [5.336, 5.899, 22.025], [5.022, 7.648, 23.844], [6.709, 4.12, 20.229], [2.61, 9.398, 21.84], [0.187, 0.631, 18.564], [6.452, 0.331, 19.995], [0.256, 3.953, 18.271], [7.548, 3.212, 14.546], [7.828, 7.647, 23.784], [9.488, 9.676, 17.876], [0.157, 7.498, 16.134], [1.205, 7.651, 22.324], [2.14, 5.746, 15.416], [2.577, 0.648, 23.794], [2.734, 9.342, 19.683], [5.899, 7.042, 16.538], [3.873, 5.898, 23.42], [3.664, 3.59, 15.728], [6.457, 4.149, 22.318], [5.929, 4.698, 16.451], [10.268, 7.651, 23.848], [5.024, 4.148, 23.845], [2.58, 7.651, 23.796], [8.088, 6.068, 16.436], [1.331, 5.848, 17.984], [9.116, 9.398, 23.415], [2.613, 5.902, 21.839], [0.086, 2.4, 22.026], [5.332, 9.4, 22.028], [1.429, 4.223, 20.118], [9.118, 2.399, 23.416], [5.46, 4.063, 18.494], [4.205, 6.089, 15.831], [5.019, 0.649, 23.847], [2.869, 2.452, 19.761], [7.826, 0.651, 23.78], [10.266, 0.649, 23.844], [8.217, 9.293, 19.583], [7.134, 8.762, 17.977], [7.829, 4.151, 23.793], [6.672, 7.634, 20.216], [6.449, 0.65, 22.315], [7.86, 2.407, 21.832], [5.484, 7.627, 18.528], [0.089, 5.901, 22.031], [10.271, 4.147, 23.846], [4.071, 0.773, 20.033], [1.203, 0.65, 22.322], [9.118, 5.897, 23.418], [4.122, 5.814, 18.006], [3.922, 2.594, 17.853], [6.452, 7.65, 22.314], [1.54, 7.702, 20.171], [2.692, 5.973, 19.648], [9.188, 4.311, 19.509], [4.748, 9.628, 18.635], [2.611, 2.396, 21.841], [8.115, 5.97, 19.846], [5.334, 2.4, 22.027], [8.069, 2.441, 19.57], [9.504, 2.274, 18.107], [9.118, 0.619, 19.973], [1.43, 2.357, 18.397], [1.435, 0.558, 20.237], [6.898, 0.292, 10.604], [6.108, 6.865, 13.033], [8.564, 8.14, 16.335], [5.177, 0.132, 19.506], [2.353, 1.73, 16.084], [0.074, 2.343, 13.759], [3.966, 4.143, 19.924], [6.762, 5.841, 16.804], [3.18, 9.959, 15.752], [1.908, 9.995, 17.959], [6.725, 5.813, 18.371], [5.539, 2.652, 14.582], [4.768, 5.173, 14.07], [2.035, 9.898, 13.91], [5.628, 5.611, 13.126], [7.223, 8.621, 14.72], [9.212, 7.536, 19.595], [1.438, 3.552, 14.743], [3.314, 2.559, 16.613]]}, "structure_after_r2SCAN": {"cell_angstrom": [10.5, 10.5, 29.0], "elements": "O O O O O O O O Si O Si O O O Si O Si O O Si O Si O O Si Si Si O O O Si O O O Si O Si O O O Si O O O O O O O O Si Si Si Si O Si O O O O Si O O Si O Si O Si O O O Si Si Hf O O Hf Hf O O O O Hf O O O O O Hf O Hf O O O O Hf O O Hf O Hf O Hf O O O O O O Hf O O O O Hf Hf Hf O Hf O O Hf O O O Hf O Hf O O O Hf Hf O O Hf O Hf O O O Hf O Hf O O O O O O Ce B O O O B Ce O O Ce O O B O O Ce B", "tags": "0010101011011011001010000001111001010101011010001010001011110011101010112121222212122121111211212112121222112222121121221121221221221121111212111111111111111111111111", "positions_angstrom": [[5.346, 7.885, 5.471], [6.791, 5.822, 5.872], [10.02, 7.426, 11.087], [0.037, 2.566, 6.687], [5.876, 4.615, 12.064], [3.437, 4.273, 8.106], [7.937, 3.073, 11.444], [1.665, 0.792, 5.719], [1.695, 9.869, 12.227], [5.497, 9.359, 12.463], [1.586, 2.216, 6.481], [7.187, 4.937, 9.784], [0.158, 9.906, 11.678], [2.336, 8.826, 7.218], [7.5, 10.003, 9.251], [1.72, 3.725, 9.792], [7.77, 0.373, 6.32], [4.191, 5.452, 5.848], [-0.196, 3.846, 15.873], [1.474, 7.513, 7.694], [4.613, 1.953, 12.717], [8.383, 5.905, 6.141], [7.542, 0.557, 7.916], [5.347, 9.317, 7.668], [9.937, 8.491, 5.931], [5.214, 8.133, 8.782], [2.143, 9.734, 5.856], [0.601, 5.08, 11.961], [2.306, 8.471, 11.637], [4.132, 8.016, 9.927], [9.483, 8.965, 11.077], [5.153, 6.782, 7.867], [8.458, 3.424, 8.007], [2.539, 3.377, 12.158], [2.932, 2.97, 8.921], [2.469, 0.698, 11.663], [5.375, 6.476, 6.27], [2.446, 7.567, 16.519], [8.534, 5.994, 7.766], [2.882, 5.883, 11.032], [9.028, 3.075, 6.509], [9.046, 9.576, 9.621], [9.79, 5.083, 9.823], [8.937, 9.77, 6.021], [8.441, 5.53, 12.051], [9.098, 7.178, 5.395], [3.725, 9.862, 5.416], [1.899, 6.135, 6.914], [8.158, 9.008, 12.001], [8.52, 4.809, 8.877], [1.07, 6.66, 16.28], [2.922, 4.879, 6.675], [5.168, 9.394, 6.039], [10.449, 7.977, 7.386], [5.476, 8.209, 13.647], [0.84, 8.941, 5.152], [6.714, 8.527, 9.355], [7.293, 0.634, 13.176], [4.077, 8.069, 14.467], [1.947, 4.548, 11.166], [6.382, 10.398, 5.606], [2.355, 1.893, 7.868], [2.739, 7.429, 10.502], [3.846, 2.312, 10.088], [6.895, 10.052, 12.043], [8.192, 1.866, 5.812], [3.426, 2.014, 11.665], [2.261, 3.598, 5.884], [1.686, 7.339, 9.274], [8.988, 4.465, 5.657], [9.816, 5.843, 11.259], [7.305, 4.55, 11.352], [3.238, 2.206, 23.072], [4.503, 0.668, 15.412], [1.949, 3.959, 23.442], [8.409, 2.215, 13.109], [0.572, 3.958, 21.972], [-0.55, 9.208, 21.676], [7.23, 5.701, 21.482], [7.224, 9.203, 21.481], [6.14, 2.369, 17.819], [3.234, 9.206, 23.073], [3.373, 7.426, 19.492], [4.703, 5.707, 21.675], [4.388, 7.456, 23.494], [6.131, 3.908, 19.886], [1.976, 9.206, 21.49], [-0.396, 0.489, 18.216], [5.819, 0.141, 19.645], [-0.308, 3.79, 17.87], [7.33, 3.123, 14.403], [7.194, 7.454, 23.434], [8.935, 9.513, 17.558], [-0.246, 7.438, 15.848], [0.571, 7.459, 21.974], [1.707, 5.694, 15.094], [1.943, 0.456, 23.444], [2.12, 9.135, 19.347], [5.454, 6.836, 16.215], [3.24, 5.706, 23.07], [3.228, 3.549, 15.514], [5.823, 3.957, 21.967], [5.502, 4.504, 16.166], [9.635, 7.458, 23.498], [4.39, 3.956, 23.495], [1.946, 7.459, 23.446], [7.665, 5.857, 16.287], [0.829, 5.685, 17.633], [8.483, 9.206, 23.065], [1.98, 5.71, 21.489], [-0.548, 2.208, 21.676], [4.699, 9.208, 21.677], [0.833, 4.032, 19.745], [8.485, 2.207, 23.066], [4.894, 3.904, 18.226], [3.764, 5.885, 15.533], [4.386, 0.457, 23.497], [2.262, 2.283, 19.427], [7.193, 0.459, 23.43], [9.633, 0.457, 23.494], [7.606, 9.154, 19.274], [6.544, 8.648, 17.662], [7.196, 3.959, 23.443], [6.078, 7.472, 19.874], [5.816, 0.458, 21.965], [7.226, 2.215, 21.482], [4.924, 7.479, 18.18], [-0.545, 5.709, 21.681], [9.637, 3.955, 23.496], [3.448, 0.578, 19.696], [0.569, 0.458, 21.972], [8.484, 5.705, 23.068], [3.607, 5.588, 17.692], [3.408, 2.417, 17.576], [5.819, 7.458, 21.964], [0.944, 7.506, 19.81], [2.132, 5.782, 19.316], [8.609, 4.165, 19.112], [4.124, 9.475, 18.239], [1.978, 2.204, 21.49], [7.57, 5.825, 19.515], [4.7, 2.208, 21.677], [7.5, 2.306, 19.199], [8.939, 2.122, 17.725], [8.508, 0.491, 19.613], [0.878, 2.194, 17.999], [0.812, 0.376, 19.883], [6.862, 0.269, 10.557], [5.715, 6.837, 12.78], [8.114, 7.963, 16.106], [4.55, -0.043, 19.15], [1.975, 1.616, 15.716], [-0.16, 2.228, 13.386], [3.382, 3.958, 19.641], [6.312, 5.661, 16.559], [2.832, 9.847, 15.673], [1.345, 9.856, 17.608], [6.151, 5.655, 18.093], [5.359, 2.488, 14.708], [4.392, 5.113, 13.782], [1.766, 9.848, 13.834], [5.3, 5.556, 12.886], [6.807, 8.522, 14.524], [8.62, 7.408, 19.243], [1.126, 3.483, 14.394], [2.86, 2.46, 16.318]]}, "run_times": ["melt and quench of 2 cells with the learned potential PET-MAD, 64 runs (166 atoms): 3,548 to 6,232 s each on 4 vCPUs (AMD EPYC, Intel Xeon).", "r²SCAN relaxation, 127 runs (166 atoms): 503 to 9,206 s each on 16 vCPUs (AMD EPYC, Intel Xeon).", "HSE06 single point, 4 runs (166 atoms): 653 to 1,732 s each on 16 vCPUs (AMD EPYC, Intel Xeon)."]}